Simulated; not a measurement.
{"title": "The resistivity that dilute Rh adds to NiAl", "method": "Plane-wave PAW DFT in our DFT code, at 570 eV with a Fermi–Dirac smearing of 0.1 eV. In a small cell of 64 sites, r²SCAN relaxed each defect from one or more shaken starts with no symmetry, and the lowest end was searched for lower electronic and magnetic states in each functional but LAK, which is run without spin, and only where r²SCAN finds no moment. A moment that gains under 0.01 eV is dropped. That form, and up to two within 0.2 eV of it, were then relaxed with their symmetry held in a large cell of 216 sites at the crystal's own lattice, which chose between them. The resistivity is that of a lone defect in the infinite metal, to all orders in the large cell's self-consistent potential (on 4×4×4 k-points), and is averaged over its equivalent sites and orientations. One at.% is one defect for each 100 of the crystal's atoms. PBEsol, RPBE and LAK take the same structure, scaled to their own volume of the crystal. It's the cold, dilute limit, with no phonons, clusters or Kondo effect, and with no spin–orbit coupling unless that is named.", "our tests": "In our r²SCAN tests on about ten symmetric defects in six good metals, a denser mesh or a smearing of 0.04 eV changed the resistivity by at most 2%, and a cell of half the size by at most 4% (or 5% for one very weak scatterer). On 28 impurities' places, about twice as many fresh starts of the same kinds found nothing lower by more than about 0.01 eV, but other kinds of start often did. The functionals' spread is no bound on the error. Where H, B, C, N, O, F, P, S, Cl or Ar stands for a host atom, it was also searched from farther off that site. That found a lower form or pair at about one site in five, as their records say. Other guests had that search only in a few roomy hosts. About 600 of the searched sites also had a wider search in VASP, which led to a still lower form or pair at about 4% of them, so some of the rest probably have one too.", "lab check": "This method passed its lab check on elemental metals. The main method differed from the measured residual resistivities of 67 solutes and vacancies, in 12 elemental metals, by 30% on average, where our limit for passing is 35%. The 6 vacancies were off by a factor of 1.6 on average (5 too high), and the 12 solutes in cobalt by a factor of 1.6 on average (11 too low). The worst was a magnetic solute, too low by a factor of 4.9 in r²SCAN, but within a quarter in three other functionals. The main method differed from 6 less certain values, among them Ru's only two, by a factor of 2.3 on average. We found no measurement for Rh, Ir or a compound.", "host": {"formula": "NiAl", "structure": "CsCl type", "space group": "Pm-3m (221)", "a, b and c in r²SCAN, Å": [2.864, 2.864, 2.864]}, "defects": [{"defect": "Rh on the Ni site", "the added resistivity in the dilute limit, in µΩ·cm per at.%, as a mean over directions": {"r²SCAN": 2.34, "PBEsol": 2.24, "RPBE": 2.18, "LAK": 2.5}, "the methods' range, as % of their mean": 14, "that resistivity from the small cell, in r²SCAN": {"relaxed": 2.4, "with the host's atoms left on their sites": 1.65}, "the relaxed defect, in r²SCAN": {"nearest atoms' distances from it, Å (and those of their sites in the perfect crystal)": ["8 Al at 2.52 (2.48)", "6 Ni at 2.86 (2.86)"], "largest move of a host atom, Å": 0.04, "swelling of the crystal at a fixed number of sites, Å³, from the stress": 3.9, "Bader charge, e": -2.84, "host atoms' median Bader charges, e": {"Ni": -1.94, "Al": 1.94}}, "search": {"starts": 1}}, {"defect": "Rh on the Al site", "the added resistivity in the dilute limit, in µΩ·cm per at.%, as a mean over directions": {"r²SCAN": 8.28, "PBEsol": 8.25, "RPBE": 8.27, "LAK": 8.41}, "the methods' range, as % of their mean": 2, "that resistivity from the small cell, in r²SCAN": {"relaxed": 8.47, "with the host's atoms left on their sites": 7.59}, "the relaxed defect, in r²SCAN": {"nearest atoms' distances from it, Å (and those of their sites in the perfect crystal)": ["8 Ni at 2.58 (2.48)", "6 Al at 2.77 (2.86)"], "largest move of a host atom, Å": 0.1, "swelling of the crystal at a fixed number of sites, Å³, from the stress": 1.5, "Bader charge, e": -0.98, "host atoms' median Bader charges, e": {"Ni": -1.93, "Al": 1.94}}, "search": {"starts": 1}, "doubts": ["Some of these results are doubtful; see the notes after them."], "notes_on_the_results": {"doubts": ["In r²SCAN it lies 0.6 eV above two separate defects, Rh on the Ni site and Ni on the Al site, so it's probably only metastable against parting into those."]}}], "where it sits": {"about": "Each place's energy over the lowest one's, in eV, with any host atom that it replaces returned to the crystal. Vibrations are left out, and this doesn't say how much dissolves. The energies depend on the host's chemical potentials, and are given at the two outer bounds, where one of its own point defects costs nothing. A compound that forms a second phase first can stop an eV or more short of either. A functional is left out if those defects lack it, or if in it they would form by themselves. A place that is lowest at both bounds is lowest at any composition, and otherwise these don't settle it.", "at the bound that is rich in Ni": {"on the Ni site": {"r²SCAN": 0.0, "PBEsol": 0.0, "RPBE": 0.0}, "on the Al site": {"r²SCAN": 0.64, "PBEsol": 0.57, "RPBE": 0.58}}, "at the bound that is rich in Al": {"on the Ni site": {"r²SCAN": 0.0, "PBEsol": 0.0, "RPBE": 0.0}, "on the Al site": {"r²SCAN": 2.69, "PBEsol": 2.56, "RPBE": 2.4}}, "halfway between those": {"on the Ni site": {"r²SCAN": 0.0, "PBEsol": 0.0, "RPBE": 0.0}, "on the Al site": {"r²SCAN": 1.67, "PBEsol": 1.56, "RPBE": 1.49}}}, "series": ["The resistivity of Rh in place of an atom in conductors for wiring", "The resistivity of foreign atoms on the Ni site of NiAl", "The resistivity of foreign atoms on the Al site of NiAl"], "structures, in r²SCAN": {"crystal": {"primitive vectors, Å": [[2.864, 0.0, 0.0], [0.0, 2.864, 0.0], [0.0, 0.0, 2.864]], "atoms, Å": ["Ni 0 0 0", "Al 1.432 1.432 1.432"], "supercell, in primitive vectors": [[3, 3, 3], [-3, 3, -3], [-3, -3, 3]]}, "Rh on the Ni site": {"place in the crystal, Å": [0.0, 0.0, 0.0], "nearest atoms, from there": ["Rh 0 0 0", "Al 1.457 -1.457 -1.457", "Al -1.457 1.457 1.457", "Al 1.457 1.457 1.457", "Al 1.457 1.457 -1.457", "Al 1.457 -1.457 1.457", "Al -1.457 -1.457 -1.457", "Al -1.457 -1.457 1.457", "Al -1.457 1.457 -1.457", "Ni 2.863 0 0", "Ni -2.863 0 0", "Ni 0 0 2.863", "Ni 0 0 -2.863", "Ni 0 2.863 0", "Ni 0 -2.863 0", "Ni 0 2.873 -2.873", "Ni 0 -2.873 2.873", "Ni 0 -2.873 -2.873", "Ni 2.873 2.873 0", "Ni 2.873 -2.873 0", "Ni 2.873 0 2.873", "Ni 2.873 0 -2.873", "Ni -2.873 0 2.873", "Ni -2.873 2.873 0", "Ni 0 2.873 2.873", "Ni -2.873 -2.873 0", "Ni -2.873 0 -2.873"]}, "Rh on the Al site": {"place in the crystal, Å": [1.432, 1.432, 1.432], "nearest atoms, from there": ["Rh 0 0 0", "Ni 1.491 -1.491 -1.491", "Ni 1.491 1.491 -1.491", "Ni 1.491 -1.491 1.491", "Ni -1.491 -1.491 -1.491", "Ni -1.491 -1.491 1.491", "Ni -1.491 1.491 -1.491", "Ni -1.491 1.491 1.491", "Ni 1.491 1.491 1.491", "Al 2.774 0 0", "Al -2.774 0 0", "Al 0 0 2.774", "Al 0 0 -2.774", "Al 0 2.774 0", "Al 0 -2.774 0", "Al 0 2.877 -2.877", "Al 0 -2.877 2.877", "Al 0 -2.877 -2.877", "Al 2.877 2.877 0", "Al 2.877 -2.877 0", "Al 2.877 0 2.877", "Al 2.877 0 -2.877", "Al -2.877 0 2.877", "Al -2.877 2.877 0", "Al 0 2.877 2.877", "Al -2.877 -2.877 0", "Al -2.877 0 -2.877"]}}, "run_times": ["r²SCAN relaxation of the perfect crystal in our DFT code (2 atoms): 6 s on 8 vCPUs (AMD EPYC).", "r²SCAN relaxations from several starts, without symmetry, in our DFT code, 2 runs (64 atoms): 489 to 779 s each on 16 vCPUs (Intel Xeon 6975P-C).", "r²SCAN search for lower electronic states in our DFT code, 2 runs (64 atoms): 290 to 434 s each on 16 vCPUs (Intel Xeon, Intel Xeon 6975P-C).", "PBEsol stresses of the perfect crystal, for its volume, in our DFT code (2 atoms): 8 s on 8 vCPUs (AMD EPYC).", "PBEsol search for lower electronic states in our DFT code, 2 runs (64 atoms): 68 to 184 s each on 16 vCPUs (AMD EPYC, Intel Xeon Platinum 8488C).", "RPBE stresses of the perfect crystal, for its volume, in our DFT code (2 atoms): 9 s on 8 vCPUs (AMD EPYC).", "RPBE search for lower electronic states in our DFT code, 2 runs (64 atoms): 138 to 179 s each on 16 vCPUs (Intel Xeon).", "r²SCAN relaxation in our DFT code, 2 runs (216 atoms): 51 to 100 s each on 16 vCPUs (AMD EPYC, Intel Xeon 6975P-C).", "r²SCAN residual resistivity in our DFT code, 6 runs (64 to 216 atoms): 31 to 729 s each on 16 vCPUs (AMD EPYC, Intel Xeon, Intel Xeon 6975P-C).", "PBEsol residual resistivity in our DFT code, 2 runs (216 atoms): 130 to 225 s each on 16 vCPUs (AMD EPYC).", "RPBE residual resistivity in our DFT code, 2 runs (216 atoms): 224 to 448 s each on 16 vCPUs (Intel Xeon).", "LAK stresses of the perfect crystal, for its volume, in our DFT code (2 atoms): 10 s on 8 vCPUs (AMD EPYC).", "LAK residual resistivity in our DFT code, 2 runs (216 atoms): 481 to 643 s each on 16 vCPUs (AMD EPYC 9755, Intel Xeon).", "r²SCAN single point on the perfect supercell in our DFT code, 2 runs (64 to 216 atoms): 8 to 26 s each on 16 vCPUs (AMD EPYC).", "PBEsol single point on the perfect supercell in our DFT code (216 atoms): 20 s on 16 vCPUs (AMD EPYC).", "RPBE single point on the perfect supercell in our DFT code (216 atoms): 25 s on 16 vCPUs (AMD EPYC).", "r²SCAN stresses of the perfect crystal, for its volume, in our DFT code (2 atoms): 9 s on 8 vCPUs (AMD EPYC)."]}